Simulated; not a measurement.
{"formula": "Ba2B2O5", "space_group": "P-1", "property": "phonon spectrum", "method": {"name": "harmonic phonons by finite displacements in r²SCAN", "program": "The DFT code for the forces and phonopy 4.13 for the interpolation, with our own scripts for the force constants and sums", "known_error": "In our tests of r²SCAN on insulators without moments, the highest optical frequency at Γ, without any longitudinal shift, was typically 1.3% from the measured one (91 crystals) and the entropy at 298 K 1.2% (62), with nine in ten within about 6 and 4%, but one soft polar mode was 30% too low."}, "notes": ["The force constants are from frozen waves at 8 distinct wavevectors, on a superlattice that is at least 8 Å across.", "The LO–TO splitting is from Born charges and ε∞ found by perturbation theory with r²SCAN.", "The optical frequencies at Γ are without the shift of the longitudinal modes.", "The sums over the modes are given whether or not the crystal survives to each temperature, and leave out anharmonicity and thermal expansion.", "An instability between the calculated wavevectors could be missed, as could a weak one to a uniform strain.", "The Debye temperature is that of a Debye spectrum with the same mean frequency, and can lie far from the usual one, which rests on the sound waves.", "The dispersion's lines are in the reciprocal axes of the conventional cell, and run from Γ up to the wave that doubles the primitive cell. A point with * is interpolated, which is least sure for the lowest branches, and can make a real mode imaginary. At ζ = 0 the longitudinal modes have their shift for that direction. On a superlattice under 10 Å across, a low mode with * can be off by half or more, as one was in our test of HfVGe. Here the interpolation may well make the lowest modes too soft.", "Wavevectors q are in the reciprocal axes of the conventional cell.", "The remaining notes are on the crystal's structure and ground state.", "The gap in r²SCAN is typically 20 to 30% too narrow, by our tests."], "caution": "Some of these results are doubtful; see the notes after them.", "structure": {"cell": {"a": 4.341, "b": 6.446, "c": 10.413, "alpha": 77.23, "beta": 88.77, "gamma": 86.83}, "sites": [["Ba", "2i", 0.2163, 0.1831, 0.0754], ["Ba", "2i", 0.2611, 0.7221, 0.5905], ["B", "2i", 0.3088, 0.6259, 0.2064], ["B", "2i", 0.3343, 0.1422, 0.6822], ["O", "2i", 0.1973, 0.4285, 0.2444], ["O", "2i", 0.2271, 0.1572, 0.5583], ["O", "2i", 0.285, 0.9764, 0.7841], ["O", "2i", 0.2873, 0.7509, 0.0836], ["O", "2i", 0.4715, 0.6894, 0.3088]], "relaxed_in": "r²SCAN", "starting_structure": "a calculated one from the Materials Project"}, "values": {"has_imaginary_modes": false, "highest_frequency_cm-1": 1469, "optical_frequencies_at_gamma_cm-1": [60, 64, 77, 80, 84, 85, 90, 117, 127, 132, 132, 141, 146, 149, 152, 174, 188, 199, 200, 206, 211, 218, 221, 226, 235, 242, 264, 417, 421, 440, 446, 610, 611, 639, 640, 730, 731, 744, 744, 782, 784, 999, 1001, 1118, 1119, 1220, 1222, 1335, 1347, 1382, 1427], "highest_longitudinal_frequency_at_gamma_cm-1": 1468, "frequencies_at_zone_boundary_cm-1": {"q = (0, 1/2, 1/2)": [22, 32, 52, 57, 64, 71, 73, 81, 88, 89, 116, 117, 128, 148, 150, 151, 156, 178, 184, 193, 200, 202, 212, 215, 215, 221, 225, 236, 242, 248, 428, 430, 443, 451, 607, 612, 638, 639, 731, 734, 744, 745, 785, 790, 998, 1002, 1110, 1186, 1224, 1224, 1325, 1362, 1366, 1464], "q = (0, 0, 1/2)": [29, 34, 43, 48, 67, 74, 85, 86, 92, 93, 101, 112, 134, 135, 146, 148, 151, 162, 191, 191, 193, 199, 214, 216, 220, 225, 231, 232, 274, 275, 417, 422, 439, 447, 610, 614, 639, 640, 731, 731, 744, 744, 782, 785, 999, 1001, 1124, 1130, 1220, 1222, 1352, 1362, 1434, 1439], "q = (0, 1/2, 0)": [33, 51, 55, 61, 66, 76, 81, 86, 90, 91, 105, 117, 129, 143, 145, 151, 157, 158, 179, 197, 200, 205, 212, 216, 221, 223, 227, 238, 239, 256, 429, 435, 440, 445, 607, 613, 638, 639, 732, 733, 744, 745, 784, 789, 999, 1001, 1130, 1149, 1223, 1224, 1340, 1357, 1399, 1446], "q = (1/2, 0, 0)": [46, 48, 65, 65, 78, 81, 86, 96, 109, 116, 126, 131, 135, 146, 147, 148, 151, 152, 153, 178, 178, 186, 199, 210, 216, 220, 235, 256, 288, 300, 420, 422, 437, 446, 606, 612, 640, 648, 728, 732, 755, 758, 784, 785, 1000, 1003, 1119, 1130, 1226, 1232, 1341, 1347, 1349, 1356], "q = (1/2, 0, 1/2)": [50, 61, 68, 72, 73, 74, 88, 90, 111, 118, 121, 131, 135, 145, 147, 151, 153, 155, 157, 175, 181, 186, 200, 206, 207, 221, 238, 254, 288, 303, 420, 421, 441, 441, 609, 610, 643, 645, 730, 730, 756, 757, 784, 785, 1001, 1002, 1124, 1125, 1227, 1232, 1344, 1346, 1350, 1354], "q = (1/2, 1/2, 1/2)": [50, 56, 62, 65, 71, 80, 88, 88, 104, 112, 115, 125, 135, 139, 145, 150, 153, 161, 166, 168, 179, 184, 195, 208, 214, 216, 240, 267, 271, 286, 416, 436, 446, 454, 609, 611, 639, 643, 728, 729, 755, 759, 785, 787, 1000, 1002, 1114, 1121, 1227, 1240, 1340, 1347, 1357, 1364], "q = (1/2, 1/2, 0)": [55, 58, 60, 66, 73, 73, 84, 87, 110, 112, 124, 125, 134, 143, 145, 148, 153, 160, 166, 168, 180, 187, 189, 207, 217, 218, 237, 259, 272, 289, 427, 430, 446, 450, 609, 611, 640, 641, 729, 729, 757, 757, 786, 786, 1001, 1001, 1116, 1118, 1228, 1240, 1344, 1346, 1358, 1360]}, "dispersion_cm-1": {"(ζ, 0, 0)": {"ζ = 0": [0, 0, 0, 60, 64, 77, 80, 84, 85, 90, 117, 127, 132, 134, 146, 146, 152, 162, 183, 188, 199, 200, 206, 215, 221, 225, 234, 240, 264, 293, 418, 421, 440, 447, 611, 617, 639, 641, 731, 742, 744, 747, 782, 784, 999, 1002, 1118, 1157, 1221, 1223, 1335, 1347, 1383, 1427], "ζ = 1/4*": [35, 48, 55, 66, 75, 81, 86, 91, 94, 104, 112, 117, 128, 138, 142, 144, 148, 168, 170, 182, 186, 196, 208, 214, 217, 219, 237, 260, 267, 300, 418, 423, 438, 446, 608, 615, 641, 645, 729, 736, 750, 755, 780, 788, 998, 1004, 1118, 1142, 1223, 1230, 1337, 1347, 1366, 1389], "ζ = 1/2": [46, 48, 65, 65, 78, 81, 86, 96, 109, 116, 126, 131, 135, 146, 147, 148, 151, 152, 153, 178, 178, 186, 199, 210, 216, 220, 235, 256, 288, 300, 420, 422, 437, 446, 606, 612, 640, 648, 728, 732, 755, 758, 784, 785, 1000, 1003, 1119, 1130, 1226, 1232, 1341, 1347, 1349, 1356]}, "(0, ζ, 0)": {"ζ = 0": [0, 0, 0, 60, 64, 77, 80, 84, 85, 90, 117, 129, 132, 140, 142, 146, 152, 153, 188, 190, 200, 206, 211, 214, 221, 225, 232, 241, 264, 272, 417, 421, 440, 446, 611, 616, 639, 640, 731, 733, 744, 744, 783, 784, 999, 1002, 1118, 1145, 1221, 1223, 1335, 1374, 1427, 1431], "ζ = 1/4*": [22, 37, 53, 59, 60, 70, 78, 83, 88, 101, 104, 120, 134, 138, 147, 150, 155, 158, 182, 190, 198, 204, 213, 217, 221, 224, 233, 237, 252, 264, 424, 428, 440, 445, 609, 614, 638, 640, 732, 733, 744, 744, 784, 786, 998, 1002, 1125, 1146, 1222, 1224, 1337, 1368, 1406, 1443], "ζ = 1/2": [33, 51, 55, 61, 66, 76, 81, 86, 90, 91, 105, 117, 129, 143, 145, 151, 157, 158, 179, 197, 200, 205, 212, 216, 221, 223, 227, 238, 239, 256, 429, 435, 440, 445, 607, 613, 638, 639, 732, 733, 744, 745, 784, 789, 999, 1001, 1130, 1149, 1223, 1224, 1340, 1357, 1399, 1446]}, "(0, 0, ζ)": {"ζ = 0": [0, 0, 0, 60, 64, 77, 80, 84, 85, 90, 117, 128, 132, 134, 146, 149, 152, 160, 187, 188, 200, 206, 211, 212, 221, 225, 226, 236, 264, 282, 418, 421, 440, 446, 611, 613, 639, 640, 731, 731, 744, 744, 783, 784, 999, 1002, 1118, 1137, 1220, 1223, 1335, 1382, 1427, 1442], "ζ = 1/4*": [15, 23, 40, 49, 61, 80, 83, 84, 87, 90, 111, 120, 133, 134, 146, 149, 151, 161, 188, 189, 197, 202, 213, 214, 220, 225, 228, 235, 267, 280, 417, 422, 439, 447, 611, 614, 639, 640, 731, 731, 744, 744, 782, 785, 999, 1001, 1120, 1134, 1220, 1222, 1341, 1374, 1430, 1441], "ζ = 1/2": [29, 34, 43, 48, 67, 74, 85, 86, 92, 93, 101, 112, 134, 135, 146, 148, 151, 162, 191, 191, 193, 199, 214, 216, 220, 225, 231, 232, 274, 275, 417, 422, 439, 447, 610, 614, 639, 640, 731, 731, 744, 744, 782, 785, 999, 1001, 1124, 1130, 1220, 1222, 1352, 1362, 1434, 1439]}}, "density_of_states": {"bin_width_cm-1": 100, "percent_of_modes": [16, 24, 15, 0, 7, 0, 7, 11, 0, 1, 2, 4, 4, 6, 1]}, "mean_frequency_cm-1": 471, "mean_frequency_by_element_cm-1": {"Ba": 99, "B": 886, "O": 453}, "debye_temperature_of_the_mean_frequency_K": 903, "widest_gap_cm-1": 207, "branch_groups": [{"branches": 30, "range_cm-1": [0, 307], "kinetic_energy_percent": {"O": 54, "Ba": 40}}, {"branches": 4, "range_cm-1": [414, 454], "kinetic_energy_percent": {"O": 88, "B": 12}}, {"branches": 2, "range_cm-1": [604, 626], "kinetic_energy_percent": {"O": 81, "B": 19}}, {"branches": 2, "range_cm-1": [637, 648], "kinetic_energy_percent": {"O": 91}}, {"branches": 4, "range_cm-1": [728, 760], "kinetic_energy_percent": {"B": 80, "O": 20}}, {"branches": 2, "range_cm-1": [780, 791], "kinetic_energy_percent": {"O": 80, "B": 20}}, {"branches": 2, "range_cm-1": [998, 1005], "kinetic_energy_percent": {"O": 97}}, {"branches": 4, "range_cm-1": [1109, 1251], "kinetic_energy_percent": {"B": 63, "O": 37}}, {"branches": 4, "range_cm-1": [1325, 1469], "kinetic_energy_percent": {"B": 74, "O": 26}}], "zero_point_energy_meV_per_atom": 87.5, "vibrational_free_energy_meV_per_atom": {"50 K": 87, "100 K": 84, "200 K": 72, "298 K": 52, "600 K": -40, "1000 K": -214}, "vibrational_entropy_J_per_K_mol_atoms": {"50 K": 2.8, "100 K": 7.8, "200 K": 16.0, "298 K": 22.2, "600 K": 35.7, "1000 K": 47.2}, "isochoric_heat_capacity_J_per_K_mol_atoms": {"50 K": 4.9, "100 K": 9.6, "200 K": 14.2, "298 K": 16.9, "600 K": 21.4, "1000 K": 23.4}, "isochoric_specific_heat_at_298_K_J_per_g_K": 0.404, "mean_on_site_force_constant_N_per_m": {"Ba": 103, "B": 609, "O": 313}, "rms_displacement_along_one_axis_at_298_K_Å": null, "rms_displacement_along_one_axis_at_0_K_Å": null, "rms_displacement_by_axis_at_298_K_Å": null}, "ground_state": {"method": "r²SCAN", "program": "dft", "energy_above_hull_meV_per_atom": 9, "magnetic_order": "none"}, "notes_on_the_results": {"notes": ["No mode is imaginary at the wavevectors that were calculated. Between them the interpolation dips to 13i cm⁻¹ in a few modes, which is probably its own error. Calculated directly at q = (−1/8, 1/8, 1/4), where it gave 12i, the lowest mode is 15 cm⁻¹.", "The zone's boundary is listed only where a wave doubles the cell. The softest mode there has 68% of its kinetic energy on Ba and 28% on O. O moves furthest.", "The displacements are unsettled and may be far off, and the sums at 50 to 200 K are less sure than the rest, since they rest on the longest waves, which the interpolation makes too soft."]}, "run_times": {"this_property": ["r²SCAN single point, 56 runs (18 atoms, 48 k-points): 14 to 25 s each on 4 vCPUs (AMD EPYC), summing to 18 min.", "r²SCAN single point, 216 runs: from 8 s (36 atoms, 24 k-points) to 74 s (144 atoms, 6 k-points) on 16 vCPUs, summing to 63 min.", "r²SCAN DFPT permittivity and Born charges with their ground state (18 atoms, 36 k-points, further k-points of its own for the field's response): 13 s on 16 vCPUs (AMD EPYC).", "phonopy, phonon spectrum and thermal properties from given force constants (18 atoms): 8 s on 4 vCPUs (AMD EPYC).", "phonopy, phonon density of states from given force constants (18 atoms): 3 s on 4 vCPUs (AMD EPYC).", "phonopy, phonon dispersion from given force constants (18 atoms): 2 s on 4 vCPUs (AMD EPYC).", "Together these used 18 vCPU-hours."]}}